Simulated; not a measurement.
{"formula": "NbNi2", "space_group": "I4/mmm", "property": "relaxed structure and formation energy", "method": {"name": "r²SCAN", "program": "dft", "known_error": "On alloys and other crystals with few anions or none in our tests, it missed measured formation enthalpies by 0.05 eV per atom and volumes by 1.5% on average. Its competing phases and elements may have used any of our builds. Put on one zero, their energies agreed within 0.13 meV per atom in nine of ten, but about one magnetic run in fifty ended in another state."}, "notes": ["A learned potential took the relaxation's first steps, and DFT finished it. No distortion of lower symmetry was looked for, except any that an order of spins or orbitals brings, so the crystal may be unstable against one.", "The hull is built from a list of measured and predicted phases of these elements, in the same method. Most of those were relaxed by a learned potential and then loosely by DFT, which in a few left the potential's cell as it was.", "In our tests the cohesive energies of 22 transition metals missed by 0.4 eV per atom on average, and a compound carries its elements' errors in proportion.", "The states at the Fermi level are averaged over about 0.1 eV.", "The formation energy is relative to bcc Nb and ferromagnetic fcc Ni."], "caution": "Some of these results are doubtful; see the notes after them.", "values": {"formation_energy_eV_per_atom": -0.229, "energy_above_hull_meV_per_atom": 32, "cohesive_energy_eV_per_atom": 5.48, "band_gap_eV": 0.0, "states_at_fermi_level_per_eV_per_atom": 0.46, "unenhanced_sommerfeld_coefficient_mJ_per_K2_per_mol_of_atoms": 1.09, "density_g_per_cm3": 8.96, "volume_Å3_per_atom": 12.99, "magnetic_order": "none", "dimensions_of_bonding": 3, "is_polar": false, "nearest_neighbours_Å": {"Ni–Ni": 2.58, "Nb–Ni": 2.59}, "neighbours": {"Nb": "10 Ni (8 at 2.59 and 2 at 2.60 Å) and 4 Nb at 3.16 Å", "Ni": "5 Ni (4 at 2.58 and 1 at 2.61 Å) and 5 Nb (4 at 2.59 and 1 at 2.60 Å)"}, "lowest_mixture_of_other_formulas": [{"formula": "NbNi3", "space_group": "Pmmn", "share_of_atoms": 0.711, "formation_energy_eV_per_atom": -0.281, "structure_is_from": "the Materials Project"}, {"formula": "Nb7Ni6", "space_group": "R-3m", "share_of_atoms": 0.289, "formation_energy_eV_per_atom": -0.21, "structure_is_from": "the Materials Project"}], "energy_above_that_mixture_meV_per_atom": 32}, "structure": {"cell": {"a": 3.158, "c": 7.815}, "sites": [["Nb", "2a", 0, 0, 0], ["Ni", "4e", 0, 0, 0.3329]], "relaxed_in": "r²SCAN", "before_relaxation": {"source": "a calculated one from the Alexandria database", "space_group": "I4/mmm", "cell": {"a": 3.191, "c": 7.9}, "sites": [["Nb", "2a", 0, 0, 0], ["Ni", "4e", 0, 0, 0.3329]]}}, "notes_on_the_results": {"notes": ["Learned potentials relaxed some other structures of this formula and put them higher, and DFT didn't calculate them, so one may still be lower. The nearest is in space group P6_3/mmc, and is estimated to lie about 35 meV per atom higher.", "The relaxed crystal is itself among the listed phases, one built by analogy.", "No lower state came from starting with parallel spins."]}, "run_times": {"relaxation_and_ground_state": ["The learned potential PET-OMat, first guess at the structure, which DFT may not use (3 atoms): 10 s on 4 vCPUs (Intel Xeon).", "r²SCAN single point, 4 runs (3 atoms): from 4 s (200 k-points, spin-polarised) to 7 s (864 k-points, spin-polarised, light settings) on 4 vCPUs (Intel Xeon), summing to 21 s.", "r²SCAN relaxation (3 atoms, 972 k-points, 6 steps): 9 s on 4 vCPUs (Intel Xeon).", "r²SCAN relaxation (3 atoms, 5,400 k-points, 6 steps): 10 s on 16 vCPUs (AMD EPYC).", "r²SCAN single point with band energies (3 atoms, 1,125 k-points, bands at 460 k-points): 8 s on 4 vCPUs (Intel Xeon).", "Together these used 5.9 vCPU-minutes."]}}